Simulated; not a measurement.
{"formula": "C16H24Cl4N2Pd", "space_group": "C2", "property": "orbital make-up of the electronic states", "method": {"name": "r²SCAN+rVV10, with Löwdin's projections of the states", "program": "our DFT code", "known_error": "In our tests on 61 crystals, our DFT code and VASP agreed within 0.05 eV on a centre and 1 point on a share nine times in ten, but another choice of orbitals often changes a share by 10 to 60% of itself, and typically moves a centre by 0.1 eV, or by 0.3 for an early metal's d and 0.7 for a metal's p."}, "notes": ["Our DFT code projects the states on free atoms' orbitals, made orthogonal by Löwdin's method, and our own script averages over energy, so counts and shares are approximate.", "A shell's centre is the mean energy of the middle 80% of its filled states, over all its element's atoms, and its marks are the means around their 10% and 90% points. Its count includes its share of the bonds, so a formally empty shell has one too.", "Energies are from the valence-band top, and states are counted down to −12 eV. A shell may have gaps between its marks, so its centre is a mean and needn't be a level. Weight in a distant band can pull a mark far out, and the centre too.", "The shares of the highest filled and the lowest empty state are means over any states that are degenerate with them. Those within 0.3 eV can differ, since a flatter band nearby can outweigh that state.", "The rest of the states lies in shells that aren't named, such as most elements' outer s, or in no orbital, as between the atoms. Most metals' empty p shells aren't projected on, so their neighbours' counts and shares take in part of that weight.", "The remaining notes are on the crystal's structure and ground state.", "In a crystal of molecules, the gap in r²SCAN+rVV10 was typically 35 to 45% narrower than by G₀W₀ in our tests."], "caution": "Some of these results are doubtful; see the notes after them.", "values": {"filled_shells": {"N 2p": {"electrons_per_atom": 3.9, "centre_eV": -7.95, "lower_mark_eV": -9.6, "upper_mark_eV": -4.6}, "H 1s": {"electrons_per_atom": 0.6, "centre_eV": -6.05, "lower_mark_eV": -10.1, "upper_mark_eV": -3.3}, "Pd 4d": {"electrons_per_atom": 8.8, "centre_eV": -1.41, "lower_mark_eV": -4.1, "upper_mark_eV": -0.1}, "C 2p": {"electrons_per_atom": 2.9, "centre_eV": -4.91, "lower_mark_eV": -9.4, "upper_mark_eV": -1.4}, "Cl 3p": {"electrons_per_atom": 5.5, "centre_eV": -2.14, "lower_mark_eV": -4.0, "upper_mark_eV": -0.5}}, "shares_within_0.3_eV_of_the_valence_band_top_percent": {"Pd 4d": 59, "Cl 3p": 39, "C 2p": 1, "the rest": 1}, "shares_within_0.3_eV_of_the_conduction_band_bottom_percent": {"Cl 3p": 48, "Pd 4d": 45, "the rest": 6}, "shares_of_the_highest_filled_state_percent": {"Pd 4d": 54, "Cl 3p": 43, "C 2p": 1, "the rest": 1}, "shares_of_the_lowest_empty_state_percent": {"Cl 3p": 47, "Pd 4d": 45, "C 2p": 1, "the rest": 7}}, "structure": {"cell": {"a": 10.789, "b": 7.122, "c": 13.007, "beta": 95.74}, "sites": [["N", "4c", 0.1476, -0.0008, 0.1232], ["H", "4c", -0.0015, 0.2049, 0.3379], ["H", "4c", 0.0233, 0.9527, 0.2316], ["H", "4c", 0.0452, 0.7896, 0.5963], ["H", "4c", 0.0887, 0.1066, 0.0964], ["H", "4c", 0.0851, 0.4517, 0.4593], ["H", "4c", 0.1305, 0.542, 0.7155], ["H", "4c", 0.1292, 0.8875, 0.0736], ["H", "4c", 0.1307, 0.652, 0.211], ["H", "4c", 0.1548, 0.7284, 0.3411], ["H", "4c", 0.1877, 0.9955, 0.5084], ["H", "4c", 0.2248, 0.2515, 0.7403], ["H", "4c", 0.2378, 0.042, 0.1166], ["Pd", "2a", 0, 0.4986, 0], ["C", "4c", 0.0986, 0.223, 0.3531], ["C", "4c", 0.1245, 0.953, 0.2325], ["C", "4c", 0.1453, 0.7705, 0.6099], ["C", "4c", 0.147, 0.3612, 0.4211], ["C", "4c", 0.1747, 0.7593, 0.2624], ["C", "4c", 0.1779, 0.1062, 0.3038], ["C", "4c", 0.1934, 0.6306, 0.6769], ["C", "4c", 0.2248, 0.8859, 0.5604], ["Cl", "4c", 0.0919, 0.2688, 0.9082], ["Cl", "4c", 0.1035, 0.7301, 0.918]], "relaxed_in": "r²SCAN+rVV10", "starting_structure": "a measured one from the Crystallography Open Database"}, "ground_state": {"method": "r²SCAN+rVV10", "program": "our DFT code", "energy_above_hull_meV_per_atom": 103, "magnetic_order": "none"}, "notes_on_the_results": {"notes": ["What a shell has below the lowest energy that is counted, as in the 2s bands of N, O and F, is left out, so its count can be short. That limit may run through a band here, so the marks and centres of H 1s may depend on it.", "The remaining notes are on the crystal's structure and ground state.", "Its volume ends 7% smaller than in the measured structure from which it began. The calculation leaves out thermal and zero-point expansion."]}, "run_times": {"this_property": ["Our DFT code, r²SCAN+rVV10 single point with density of states (47 atoms, 75 k-points, 500-point k-mesh for the density of states): 2.7 min on 16 vCPUs (AMD EPYC)."]}}